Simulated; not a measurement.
{"formula": "GeO2", "space_group": "P4_2/mnm", "property": "relaxed structure and ground state", "method": {"name": "r²SCAN+D3", "program": "dft", "in_general": "The crystal is relaxed with density functional theory in a plane-wave PAW code, using r²SCAN+D3, with spin. That is r²SCAN, a meta-GGA functional, with the D3(BJ) correction for dispersion forces. DFT starts from a learned potential's guess (PET-MAD or PET-OMat) where that lies near the starting structure, and from the starting structure too where the guess goes far. A few collinear magnetic orders are tried wherever a moment survives, and the relaxation keeps the starting symmetry unless such an order lowers it. All this is at 0 K, for perfectly ordered crystals, without zero-point energy, spin–orbit coupling or a Hubbard U. D3 adds an attraction between pairs of atoms, whose strength goes by their elements and their numbers of neighbours. It is used with Becke–Johnson damping and without its three-body term. D4 has one, but its pair terms differ too, since they depend on charges and have other fitted numbers. In the binding between layers, chains or molecules, that difference outweighed the triples in about half of 38 crystals that we compared. For some elements the pairs' strength can change abruptly with the number of neighbours, which put steps of up to 75 meV per atom in the energies of their measured crystals as we scaled the cells. Such steps turned up with Cr, Mn, Fe, Co, Ni, Ge, Mo, Tc, Ru, Pd, In, Sn, W, Re, Tl and Pb, though seldom with some of them."}, "notes": ["The dispersion term of r²SCAN+D3 can change abruptly with an atom's number of neighbours. As we scaled measured crystals' cells, this put steps of up to 5 meV per atom in the energies of some with Ge. We didn't check this crystal or its elements' references for such a step. One could make its cell and energy wrong."], "structure": {"cell": {"a": 4.398, "c": 2.866}, "sites": [["Ge", "2a", 0, 0, 0], ["O", "4f", 0.3058, 0.3058, 0]], "relaxed_in": "r²SCAN+D3", "starting_structure": "a measured one from the Crystallography Open Database", "before_relaxation": {"space_group": "P4_2/mnm", "cell": {"a": 4.397, "c": 2.863}, "sites": [["Ge", "2a", 0, 0, 0], ["O", "4f", 0.3063, 0.3063, 0]]}}, "values": {"volume_Å3_per_atom": 9.24, "density_g_per_cm3": 6.27, "formation_energy_eV_per_atom": -1.871, "band_gap_eV": 2.6, "least_direct_gap_eV": 2.6, "magnetic_order": "none"}, "measured": ["Measured at an unlisted temperature: a = 4.397 Å and c = 2.863 Å (Haines et al., Physics and Chemistry of Minerals, 2000; COD 9006849). The relaxed volume is 0.1% larger. In the measured cell, the relaxed fractional coordinates put every atom within 0.01 Å of its measured place."], "notes_on_the_results": {"notes": ["Relaxed GeO₂: space group P4_2/mnm, 6 atoms in the primitive cell, 9.24 Å³ per atom, 6.27 g/cm³", "Neighbours: Ge has 6 O (4 at 1.87 and 2 at 1.90 Å) [GeO₆ octahedron, angles 80 to 100°]. O has 3 Ge (2 at 1.87 and 1 at 1.90 Å). The shortest Ge–Ge distance is 2.87 Å.", "Formation energy: −1.871 eV per atom, from Ge (space group Fd-3m) and O₂ molecules.", "Magnetism: no moments survive from a start with parallel spins.", "Band gap (r²SCAN+D3): 2.60 eV, direct, at Γ."]}, "run_times": {"this_calculation": ["r²SCAN+D3 single point, 2 runs (6 atoms): 2 s (648 k-points) and 8 s (160 k-points, spin-polarised) on 4 vCPUs.", "r²SCAN+D3 relaxation (6 atoms, 160 k-points, 6 steps): 10 s on 4 vCPUs (Intel Xeon).", "r²SCAN+D3 single point with band energies, 2 runs (6 atoms, 160 k-points): 1 s (bands at 3 k-points) and 2 s (bands at 118 k-points) on 4 vCPUs (AMD EPYC).", "s-dftd3, D3 dispersion energies at several volumes (6 atoms): 2 s on 4 vCPUs (AMD EPYC).", "Together these used 1.7 vCPU-minutes."]}}